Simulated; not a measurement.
{"formula": "NiPt3O6", "space_group": "Cmmm", "property": "phonon spectrum", "method": {"name": "harmonic phonons by finite displacements in r²SCAN+U", "program": "Our DFT code for the forces and phonopy 4.13 for the interpolation, with our own scripts for the force constants and sums", "known_error": "In our tests of r²SCAN, 11 of 136 crystals with a measured structure had an imaginary mode, and in 7 crystals whose lowest mode was at 20i to 73i cm⁻¹, VASP's lay within 9 cm⁻¹ of it."}, "notes": ["The force constants are from frozen waves at 8 distinct wavevectors, on a superlattice that is at least 12 Å across.", "The LO–TO splitting is from Born charges and ε∞ found by perturbation theory in our DFT code with PBEsol+U, on the crystal as relaxed in PBEsol+U, with a U of 6.2 eV on Ni, so the longitudinal modes and the highest frequency are less sure than the rest.", "The zone's boundary is listed only where a wave doubles the cell.", "The dispersion's lines are in the reciprocal axes of the conventional cell, and run from Γ up to the wave that doubles the primitive cell. A point with * is interpolated, which is least sure for the lowest branches, and can make a real mode imaginary. At ζ = 0 the longitudinal modes have their shift for that direction.", "A negative frequency is an imaginary one.", "Wavevectors q are in the reciprocal axes of the conventional cell. After ≡ comes the shortest equivalent one.", "The values leave out spin–orbit coupling.", "The remaining notes are on the crystal's structure and ground state.", "In our tests on oxides of divalent Mn or Ni, the gap in r²SCAN with a U was mostly too narrow, by up to 1.8 eV.", "r²SCAN+U can choose the wrong magnetic order, or give one to a crystal that really has none."], "caution": "Some of these results are doubtful; see the notes after them.", "values": {"has_imaginary_modes": true, "most_imaginary_frequency_cm-1": -69, "most_imaginary_at": "q = (1, 0, 0) ≡ (0, 1, 0)", "highest_frequency_cm-1": 789, "optical_frequencies_at_gamma_cm-1": [125, 132, 136, 151, 161, 183, 206, 215, 244, 259, 320, 379, 423, 437, 482, 528, 528, 555, 569, 597, 605, 637, 648, 719, 719, 747, 751], "frequencies_at_zone_boundary_cm-1": {"q = (1, 0, 0) ≡ (0, 1, 0)": [-69, 47, 116, 118, 129, 137, 153, 158, 161, 183, 191, 206, 351, 353, 399, 410, 448, 448, 467, 569, 571, 574, 581, 596, 609, 618, 701, 729, 744, 772], "q = (1/2, 1/2, 0)": [66, 84, 85, 86, 113, 143, 150, 152, 177, 184, 190, 232, 322, 366, 374, 392, 446, 458, 487, 546, 559, 580, 601, 603, 627, 642, 709, 727, 740, 765], "q = (1, 0, 1/2)": [105, 134, 152, 158, 161, 176, 179, 192, 212, 247, 260, 266, 276, 324, 401, 415, 465, 502, 527, 534, 560, 567, 568, 612, 614, 621, 667, 702, 741, 764], "q = (1/2, 1/2, 1/2)": [121, 135, 136, 160, 165, 170, 175, 186, 205, 230, 263, 264, 303, 366, 422, 422, 440, 470, 479, 528, 532, 577, 582, 607, 612, 632, 666, 683, 755, 776], "q = (0, 0, 1/2)": [130, 137, 139, 148, 156, 166, 183, 186, 214, 230, 260, 265, 292, 390, 426, 435, 449, 456, 483, 523, 524, 532, 584, 595, 620, 625, 657, 682, 759, 789]}, "dispersion_cm-1": {"(ζ, 0, 0)": {"ζ = 0": [0, 0, 0, 125, 132, 136, 154, 161, 184, 206, 215, 244, 259, 320, 379, 423, 437, 482, 528, 531, 555, 569, 597, 629, 637, 648, 719, 719, 748, 751], "ζ = 1/2*": [41, 66, 92, 116, 119, 131, 133, 156, 186, 190, 202, 222, 300, 365, 392, 412, 419, 471, 475, 548, 556, 575, 600, 620, 631, 632, 706, 734, 736, 764], "ζ = 1": [-69, 47, 116, 118, 129, 137, 153, 158, 161, 183, 191, 206, 351, 353, 399, 410, 448, 448, 467, 569, 571, 574, 581, 596, 609, 618, 701, 729, 744, 772]}, "(0, ζ, 0)": {"ζ = 0": [0, 0, 0, 132, 136, 139, 151, 161, 183, 211, 215, 246, 259, 320, 379, 423, 439, 482, 528, 537, 555, 569, 597, 605, 637, 648, 719, 725, 747, 751], "ζ = 1/2*": [23, 25, 96, 101, 125, 136, 147, 150, 172, 200, 201, 232, 333, 335, 363, 414, 455, 462, 502, 556, 562, 570, 586, 612, 622, 630, 710, 724, 746, 764], "ζ = 1": [-69, 47, 116, 118, 129, 137, 153, 158, 161, 183, 191, 206, 351, 353, 399, 410, 448, 448, 467, 569, 571, 574, 581, 596, 609, 618, 701, 729, 744, 772]}, "(0, 0, ζ)": {"ζ = 0": [0, 0, 0, 125, 132, 143, 151, 161, 183, 206, 215, 244, 259, 320, 379, 426, 437, 482, 528, 528, 555, 569, 597, 605, 637, 676, 719, 719, 747, 751], "ζ = 1/12*": [-5, 21, 50, 125, 141, 146, 152, 166, 182, 203, 213, 242, 268, 322, 381, 431, 436, 482, 524, 524, 559, 570, 597, 604, 637, 673, 714, 721, 741, 753], "ζ = 1/4*": [63, 67, 119, 131, 162, 179, 181, 192, 197, 200, 203, 229, 324, 325, 402, 429, 449, 494, 494, 504, 561, 562, 594, 601, 634, 651, 683, 709, 739, 769], "ζ = 1/2": [130, 137, 139, 148, 156, 166, 183, 186, 214, 230, 260, 265, 292, 390, 426, 435, 449, 456, 483, 523, 524, 532, 584, 595, 620, 625, 657, 682, 759, 789]}}, "density_of_states": {"bin_width_cm-1": 40, "percent_of_modes": [1, 2, 5, 11, 12, 7, 2, 2, 3, 4, 5, 7, 3, 5, 8, 9, 2, 4, 6, 2], "percent_imaginary": 0.2}, "mean_frequency_cm-1": null, "zero_point_energy_meV_per_atom": null, "vibrational_entropy_J_per_K_mol_atoms": null, "isochoric_heat_capacity_J_per_K_mol_atoms": null}, "structure": {"cell": {"a": 7.145, "b": 9.889, "c": 3.159}, "sites": [["Ni", "2a", 0, 0, 0], ["Pt", "2b", 0.5, 0, 0], ["Pt", "4f", 0.25, 0.25, 0.5], ["O", "4j", 0, 0.147, 0.5], ["O", "8p", 0.2104, 0.3727, 0]], "relaxed_in": "r²SCAN+U (U = 2.4 eV on Ni)", "starting_structure": "a calculated one from the Materials Project"}, "ground_state": {"method": "r²SCAN+U", "program": "our DFT code", "energy_above_hull_meV_per_atom": 0, "magnetic_order": "antiferromagnetic"}, "notes_on_the_results": {"notes": ["There are imaginary modes at 1 of the 8 wavevectors that were calculated. The lowest calculated mode is 69i cm⁻¹ at the zone-boundary point q = (1, 0, 0) ≡ (0, 1, 0). It has 73% of its kinetic energy on Pt and 27% on O. O moves furthest. So the crystal would distort at 0 K, unless zero-point motion prevents it. Heat can make such a structure stable, which harmonic phonons can't show.", "The optical frequencies at Γ are without the shift of the longitudinal modes, which takes none above the highest.", "The sums over the modes don't count as values, since they need every mode to be real. With every imaginary mode, which is 0.2% of all, taken as a real one of the same size, the sums over the zone give a mean frequency of 395 cm⁻¹, a zero-point energy of 73.4 meV per atom, and at 298 K an entropy of 18.1 and a heat capacity of 18.1 J/(K·mol of atoms).", "The forces are those of its calculated antiferromagnetic order at 0 K."]}, "run_times": {"this_property": ["Our DFT code, r²SCAN+U single point, 66 runs (spin-polarised): from 28 s (20 atoms, 360 k-points) to 9.8 min (40 atoms, 180 k-points) on 16 vCPUs, summing to 4.6 h.", "Our DFT code, PBEsol+U single point, 4 runs (20 atoms, spin-polarised): from 11 s (3×3×3 k-mesh, light settings) to 17 s (48 k-points) on 4 vCPUs (AMD EPYC), summing to 55 s.", "Our DFT code, PBEsol+U single point, 2 runs (20 atoms, spin-polarised): 12 s (192 k-points) and 13 s (6×6×6 k-mesh) on 16 vCPUs (AMD EPYC).", "Our DFT code, PBEsol+U search for the lowest filling of the orbitals, 2 runs (20 atoms, 16 k-points, spin-polarised, light settings): 10 to 43 s each on 4 vCPUs (AMD EPYC).", "Our DFT code, PBEsol+U relaxation (20 atoms, 75 k-points, spin-polarised, 5 steps): 15 s on 16 vCPUs (AMD EPYC).", "Our DFT code, PBEsol+U single point with band energies, 2 runs (20 atoms, 192 k-points, spin-polarised): 25 s (bands at 30 k-points) and 28 s (bands at 104 k-points) on 16 vCPUs.", "Our DFT code, PBEsol+U DFPT permittivity and Born charges with their ground state (20 atoms, 192 k-points, 500-point k-mesh for the density and further k-points of its own for the field's response, spin-polarised): 9.4 min on 32 vCPUs (AMD EPYC).", "phonopy, phonon spectrum and thermal properties from given force constants (10 atoms): 3 s on 4 vCPUs (AMD EPYC).", "phonopy, phonon density of states from given force constants (10 atoms): 2 s on 4 vCPUs (AMD EPYC).", "phonopy, phonon dispersion from given force constants (10 atoms): 2 s on 4 vCPUs (AMD EPYC).", "Together these used 79 vCPU-hours."]}}